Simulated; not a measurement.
{"formula": "BiSnSe", "space_group": "R3m", "property": "orbital make-up of the electronic states", "method": {"name": "r²SCAN+rVV10, with Löwdin's projections of the states", "program": "our DFT code", "known_error": "In our tests on 61 crystals, our DFT code and VASP agreed within 0.05 eV on a centre and 1 point on a share nine times in ten, but another choice of orbitals often changes a share by 10 to 60% of itself, and typically moves a centre by 0.1 eV, or by 0.3 for an early metal's d and 0.7 for a metal's p."}, "notes": ["Our DFT code projects the states on free atoms' orbitals, made orthogonal by Löwdin's method, and our own script averages over energy, so counts and shares are approximate.", "A shell's centre is the mean energy of the middle 80% of its filled states, over all its element's atoms, and its marks are the means around their 10% and 90% points. Its count includes its share of the bonds, so a formally empty shell has one too.", "Energies are from the Fermi level, and states are counted down to −17 eV. A shell may have gaps between its marks, so its centre is a mean and needn't be a level. Weight in a distant band can pull a mark far out, and the centre too.", "Densities of states are of both spins, and are converged to about 5%, except beside narrow peaks and in dips. Those at the Fermi level are averaged over about 0.1 eV, so beside a steep edge they take in its tail.", "The rest of the states lies in shells that aren't named, such as most elements' outer s, or in no orbital, as between the atoms.", "These states are calculated without spin–orbit coupling, which would split Bi 6p, Se 4p and Sn 5p."], "caution": "The crystal's structure or ground state is in some doubt; see the notes after the results.", "structure": {"cell": {"a": 4.211, "c": 36.465}, "sites": [["Bi", "3a", 0, 0, 0], ["Bi", "3a", 0, 0, 0.2848], ["Sn", "3a", 0, 0, 0.4082], ["Sn", "3a", 0, 0, 0.843], ["Se", "3a", 0, 0, 0.1151], ["Se", "3a", 0, 0, 0.5483]], "relaxed_in": "r²SCAN+rVV10", "starting_structure": "a calculated one from the Alexandria database"}, "values": {"filled_shells": {"Bi 6s": {"electrons_per_atom": 1.9, "centre_eV": -10.81, "lower_mark_eV": -12.8, "upper_mark_eV": -6.6}, "Bi 6p": {"electrons_per_atom": 3.1, "centre_eV": -2.61, "lower_mark_eV": -7.3, "upper_mark_eV": -0.9}, "Sn 5s": {"electrons_per_atom": 1.8, "centre_eV": -6.58, "lower_mark_eV": -9.4, "upper_mark_eV": -1.5}, "Sn 5p": {"electrons_per_atom": 1.9, "centre_eV": null, "lower_mark_eV": null, "upper_mark_eV": -1.4}, "Se 4p": {"electrons_per_atom": 4.5, "centre_eV": -3.59, "lower_mark_eV": -6.8, "upper_mark_eV": -1.5}}, "states_at_the_fermi_level_per_eV_per_atom": 0.1, "mean_states_per_eV_per_atom_in_ranges_from_the_fermi_level": {"−1.5 to 0 eV": 0.38, "−0.3 to 0 eV": 0.11, "0 to 0.3 eV": 0.078, "0 to 1.5 eV": 0.38}, "shares_at_the_fermi_level_percent": {"Bi 6p": 38, "Sn 5p": 23, "Se 4p": 22, "Sn 5s": 8, "Bi 6s": 3, "the rest": 6}, "states_at_the_fermi_level_per_eV_per_atom_of_its_element": {"Bi 6s": 0.008, "Bi 6p": 0.12, "Sn 5s": 0.026, "Sn 5p": 0.069, "Se 4p": 0.067}}, "ground_state": {"method": "r²SCAN+rVV10", "program": "our DFT code", "energy_above_hull_meV_per_atom": 87, "magnetic_order": "none"}, "notes_on_the_results": {"notes": ["Part of Sn 5p lies far down, among the s bands, which pull its lower mark down to −12.0 eV, and can pull its centre too, which comes out at −4.19 eV, so neither is given as a value.", "Within 1.5 eV of the Fermi level the density of states, per eV and atom and averaged over about 0.1 eV, is highest (0.75) at +1.45 eV. Within 1.5 eV of the Fermi level it is lowest (0.071) at +0.10 eV.", "The remaining notes are on the crystal's structure and ground state.", "The ground state's bands, in r²SCAN+rVV10, touch or overlap only slightly, and that functional can close a real gap.", "Spin–orbit coupling takes the ground state's density of states at the Fermi level from 0.10 to 0.20 per eV per atom."]}, "run_times": {"this_property": ["Our DFT code, r²SCAN+rVV10 single point with density of states (6 atoms, 10×10×10 k-mesh, 18×18×18 k-mesh for the density of states): 55 s on 16 vCPUs (Intel Xeon)."]}}